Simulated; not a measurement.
{"formula": "YCo6P4", "space_group": "P-6m2", "property": "altermagnetism and spin splitting", "method": {"name": "r²SCAN", "program": "dft", "known_error": "Its classing of a given order agreed with a second analysis for all 137 antiferromagnets in our tests, so it is as sure as the calculated order and structure."}, "notes": ["The remaining notes are on the crystal's structure and ground state.", "r²SCAN puts the magnetic metals Cr, Fe and Co too low in energy beside many of their compounds, so one that has been made can seem unstable, most of all where that element is among its competing phases.", "r²SCAN can give a metal moments that are too large, or that the real one lacks, and can choose the wrong order."], "structure": {"cell": {"a": 6.495, "c": 3.528}, "sites": [["Y", "1a", 0, 0, 0], ["Co", "3j", 0.533, 0.467, 0], ["Co", "3k", 0.203, 0.797, 0.5], ["P", "1c", "1/3", "2/3", 0], ["P", "3k", 0.8098, 0.1902, 0.5]], "relaxed_in": "r²SCAN", "starting_structure": "a calculated one from the Alexandria database"}, "values": {"is_altermagnet": false, "largest_spin_moment_within_a_sphere_μB": 0.78}, "ground_state": {"method": "r²SCAN", "program": "dft", "energy_above_hull_meV_per_atom": 33, "magnetic_order": "antiferromagnetic"}, "notes_on_the_results": {"notes": ["In the calculated order, spins are parallel out to 2.54 Å, and opposed in 2/3 of the Co1–Co1 pairs at 2.60 Å and in none of the Co1–Co2 pairs at 2.65 Å. An element's sites are numbered as they come in the structure. The real crystal's pattern can be another.", "It isn't an altermagnet, since a translation takes one spin's atoms to the other's, which makes the two spins' bands the same at every k-point. None of the orders that were searched is one."]}}